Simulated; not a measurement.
{"formula": "Nb5In2", "space_group": "C2/m", "property": "optical response and colour of a metal", "method": {"name": "r²SCAN", "program": "dft", "known_error": "In our tests on 21 metals, its reflectance near 633 nm missed the measured one by 4 percentage points in the median, but by 19 to 28 in copper, TiN and AuAl₂, and in an earlier test by 38 in VN."}, "notes": ["The spectrum is that of independent particles, without local fields or spin–orbit coupling. The free electrons' damping isn't calculated, but taken as 0.1 eV. The transitions between bands are smeared by 0.1 eV, and their lifetimes, which would smooth peaks and dips, are left out.", "A reflectance is a flat surface's at normal incidence, and the colour is that of its mirror reflection in daylight. They and ε are means over polarisations. The film is free-standing and has that mean ε, and the sunlight is AM1.5G. The sphere is far smaller than the wavelength, and a value for a range is a mean over photon energy.", "The lowest plasmon is taken as the first energy at which ε₁ rises through zero with an ε₂ under 2, or under 5 if that zero is sharp. The strongest peak of energy loss can lie far higher. Over 8 eV ε₁ often grazes zero, so the plasmon can be many eV wide, and another zero could have counted. Its energy hasn't been tested against measurement."], "values": {"unscreened_plasma_energy_of_free_electrons_eV": 2.82, "least_unscreened_plasma_energy_over_polarisations_eV": 2.3, "polarisation_of_plasmon_and_onset": "in the direction in which the crystal conducts best", "lowest_plasmon_eV": 18.46, "interband_onset_eV": null, "reflectance_percent": {"450 nm": 51, "550 nm": 54, "633 nm": 57, "650 nm": 57}, "permittivity_at_633_nm": {"ε1": 0.68, "ε2": 25}, "interband_ε2": {"0.5 eV": 77, "0.75 eV": 59, "1 eV": 46, "1.25 eV": 37, "1.5 eV": 31, "2 eV": 24, "3 eV": 19, "5 eV": 11}, "colour_CIELAB": {"L*": 79, "a*": 1, "b*": 3, "C*": 3}, "sunlight_absorbed_by_an_opaque_piece_percent": 41, "daylight_through_a_10_nm_film_percent": 20, "width_of_hyperbolic_range_eV": 0.0, "absorption_of_a_small_sphere_in_water_um2_per_um3": {"400 to 700 nm": 12, "700 to 1350 nm": 4.1}, "mean_interband_ε2_from_800_to_2500_nm": 48}, "structure": {"cell": {"a": 10.082, "b": 3.565, "c": 7.452, "beta": 96.56}, "sites": [["Nb", "2a", 0, 0, 0], ["Nb", "4i", 0.1488, 0, 0.4229], ["Nb", "4i", 0.3022, 0, 0.8665], ["In", "4i", 0.4202, 0, 0.2837]], "relaxed_in": "r²SCAN", "starting_structure": "a calculated one from the Alexandria database"}, "ground_state": {"method": "r²SCAN", "program": "dft", "energy_above_hull_meV_per_atom": 56, "magnetic_order": "none"}, "notes_on_the_results": {"notes": ["The free electrons' plasma energy is 2.82 eV (3.3 along b, 2.7 along c and 2.3 perpendicular to the bc plane). The plasmon is given for light polarised in the direction in which the crystal conducts best. That polarisation's ε₁ first rises through zero at 1.73 eV, but with an ε₂ of 24 that is too damped to count as a plasmon. The lowest zero that is sharp, or has little loss, is the plasmon at 18.46 eV.", "For light polarised in the direction in which the crystal conducts best, the ε₂ of the transitions between bands is already over 1 at 0.3 eV, the lowest energy that is looked at, so no onset is given. A clear window, in which it stays under 1 just above the plasmon, is looked for only where the plasmon lies under 5 eV.", "At 633 nm, by axis, ε is −3.2 + 26i at 29° from a, 1.8 + 25i along b and 3.5 + 25i at 22° from c. Depending on the polarisation, the reflectance runs from 55 to 60%, a contrast of 5 points.", "The absorption of a small sphere of it in water has no strong, clear peak between 0.5 and 5 eV, but rises to 46 μm² per μm³ by 5 eV. The sphere's plasmon needs ε₁ near −3.5 and a small ε₂.", "From 0.32 eV to 2.70 eV, ε₁ is negative for one polarisation and positive for another, and that is the widest of several such stretches. But to count as hyperbolic it has to be larger in size than ε₂ in both, and no such range is 0.05 eV wide. Within that stretch it comes nearest at 1.00 eV, where ε is −10 + 50i along b and 11 + 40i at 31° from a."]}, "run_times": {"this_property": ["r²SCAN single point with independent-particle optics (7 atoms, 480 k-points, 240-point k-mesh for the optics, 112 bands, k·p interpolation between the k-points): 91 s on 4 vCPUs (AMD EPYC)."]}}